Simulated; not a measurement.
{"formula": "KZr(HPO4)(PO4)", "space_group": "P2/c", "property": "spin–orbit splittings at the band edges", "method": {"name": "r²SCAN with spin–orbit coupling", "program": "dft", "known_error": "In our tests on 11 semiconductors with no atom heavier than tellurium, r²SCAN's split-off energies were typically 5% under the measured ones (in Carrier and Wei, arXiv:cond-mat/0403409), while its gaps are usually too narrow, and its spin splittings have had only one test against measurement (Sakano et al., arXiv:1205.3005)."}, "notes": ["The bands, and so the gap, were made self-consistent with spin–orbit coupling, with no atom moved.", "The crystal has an inversion, which with time reversal keeps every level twofold, so no band's spins are split.", "Coordinates of k are in the reciprocal axes of the conventional cell.", "The remaining notes are on the crystal's structure and ground state.", "The gap in r²SCAN is typically 20 to 30% too narrow, by our tests."], "structure": {"cell": {"a": 9.278, "b": 5.382, "c": 16.589, "beta": 114.28}, "sites": [["K", "2e", 0, 0.0244, 0.25], ["K", "2f", 0.5, 0.9381, 0.25], ["Zr", "4g", 0.2527, 0.2256, 0.4982], ["H", "4g", 0.2528, 0.4634, 0.2425], ["P", "4g", 0.1627, 0.2733, 0.111], ["P", "4g", 0.3347, 0.2747, 0.8847], ["O", "4g", 0.0126, 0.2408, 0.4098], ["O", "4g", 0.1942, 0.4925, 0.5698], ["O", "4g", 0.2263, 0.0418, 0.0839], ["O", "4g", 0.254, 0.296, 0.7846], ["O", "4g", 0.2548, 0.2913, 0.2142], ["O", "4g", 0.2639, 0.0554, 0.9161], ["O", "4g", 0.3126, 0.4857, 0.4285], ["O", "4g", 0.4874, 0.2223, 0.5865]], "relaxed_in": "r²SCAN", "starting_structure": "a calculated one from the Materials Project"}, "values": {"r²SCAN_gap_without_the_coupling_eV": 5.0, "r²SCAN_gap_with_the_coupling_eV": 5.0, "valence_top_at": "zone-boundary point k = (0.5, 0, 0)", "conduction_bottom_at": "Γ", "valence_spin_splitting_meV": 0, "valence_spin_splitting_coefficient_α_eV_Å": 0, "conduction_spin_splitting_meV": 0, "conduction_spin_splitting_coefficient_α_eV_Å": 0}, "ground_state": {"method": "r²SCAN", "program": "dft", "energy_above_hull_meV_per_atom": 5, "magnetic_order": "none"}, "notes_on_the_results": {"notes": ["Without the coupling, neither edge is a threefold level that lies clear of the other bands, so no split-off energy is given."]}, "run_times": {"this_property": ["r²SCAN+SOC single point with band energies (52 atoms, 12 k-points, with a search for the band edges over many further k-points): 40 s on 16 vCPUs (AMD EPYC)."]}}